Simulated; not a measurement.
{"series": "on α-cristobalite SiO₂(101) with 4.9 single silanols per nm²: first MMe(NMe₂)₃ binds at O–H and loses NMe₂ as HNMe₂; and in this step H₂O replaces the grafted group's NMe₂ with OH, releasing HNMe₂", "what_changes": "the central atom M", "about": "These values are gathered from the members' own records, and the series may have further members that aren't given here. A pair of members is compared in the methods that have both. The methods disagree on it if two put it in opposite orders, each by more than any stated margin, and it's otherwise too close to tell if one is within that margin. Signs are counted likewise. A percentage is null where the mean size is within the margin. Agreement between methods doesn't show that they're right.", "quantities": [{"quantity": "the barrier from the lowest earlier minimum on the surface to the saddle, in eV", "methods_and_checks": ["Plane-wave PAW DFT on slabs in VASP 6.6.1, with no zero-point terms. A learned potential proposed the structures, r²SCAN+rVV10 converged them, and any other method is a single point on those. This sort of step missed our check against measurements. Against 4 measured apparent activation energies, of silanes with silica's OH and of water with Al–CH₃, with zero-point terms added, r²SCAN+rVV10 was off by 0.27 eV on average (31% of their mean size), and too low in 2. On the same structures the error was 0.26 eV (30%) in HSE06-D3(BJ), 0.28 eV (33%) in rev-vdW-DF2, 0.48 eV (56%) in RPBE. Of 5 differences over 0.3 eV between those cases, r²SCAN+rVV10 had the right sign in 3, and was off by 0.45 eV (55%) on average. One reference was measured in supercritical CO₂, and one is our slope through two measured rates. No barrier of a metal precursor, or on a nitride, was checked. As a rough test of energies, one molecule's ligand exchanges in r²SCAN+rVV10 released this share of a whole cycle's measured heat, which includes the film's condensation: 72% for Al₂O₃. These checks, and any counts of repeated searches, are from calculations in our DFT code, another code. On our DFT code's structures for 81 cases, VASP's barriers and energies differed from that code's by a mean 0.016 eV in r²SCAN+rVV10 (1.4% of their mean size), by 0.009 eV or less in HSE06-D3(BJ) and RPBE (under 1%), and by 0.031 eV in rev-vdW-DF2 (3%). In the 38 quickest of 64 cases that were repeated whole, r²SCAN+rVV10's values differed by a median 0.013 eV (1%). But three of those searches ended with another path or site, and had values up to fourfold, or 1.5 eV, apart. RPBE has no dispersion term, so can put a state that dispersion binds, as it does a large adsorbed molecule, far too high. The methods' agreement is therefore also counted without it. A value “on a cluster” is a hybrid's on the slab, corrected to the named method on a cluster that is cut from it, and so isn't independent of that hybrid's."], "members": [{"member": "Si", "note": "Its own record lists a doubt.", "r²SCAN+rVV10": 0.85, "CCSD(T) on a cluster": 0.99, "HSE06-D3(BJ)": 1.01, "rev-vdW-DF2": 0.83, "RPBE": 1.08, "ωB97M-V on a cluster": 0.94}, {"member": "Sn", "r²SCAN+rVV10": 0.02, "CCSD(T) on a cluster": 0.1, "HSE06-D3(BJ)": 0.05, "rev-vdW-DF2": 0.02, "RPBE": 0.07, "ωB97M-V on a cluster": 0.1}], "agreement": {"margin": 0.03, "all methods but CCSD(T) on a cluster and RPBE and ωB97M-V on a cluster": {"on_each_member's_sign": {"agree": 1, "disagree": 0, "too_close_to_tell": 1}, "on_each_pair's_order": {"agree": 1, "disagree": 0}}, "all methods": {"on_each_member's_sign": {"agree": 1, "disagree": 0, "too_close_to_tell": 1}, "on_each_pair's_order": {"agree": 1, "disagree": 0}}, "HSE06-D3(BJ) against r²SCAN+rVV10": {"on_each_member's_sign": {"agree": 1, "disagree": 0, "too_close_to_tell": 1}, "on_each_pair's_order": {"agree": 1, "disagree": 0}, "mean_difference": 0.095, "mean_absolute_difference_as_percent_of_the_mean_size": 21.8, "mean_absolute_difference_in_changes_between_members_as_percent_of_their_mean_size": 15.7}, "rev-vdW-DF2 against r²SCAN+rVV10": {"on_each_member's_sign": {"agree": 1, "disagree": 0, "too_close_to_tell": 1}, "on_each_pair's_order": {"agree": 1, "disagree": 0}, "mean_difference": -0.01, "mean_absolute_difference_as_percent_of_the_mean_size": 2.3, "mean_absolute_difference_in_changes_between_members_as_percent_of_their_mean_size": 2.4}, "CCSD(T) on a cluster against r²SCAN+rVV10": {"on_each_member's_sign": {"agree": 1, "disagree": 0, "too_close_to_tell": 1}, "on_each_pair's_order": {"agree": 1, "disagree": 0}, "mean_difference": 0.11, "mean_absolute_difference_as_percent_of_the_mean_size": 25.3, "mean_absolute_difference_in_changes_between_members_as_percent_of_their_mean_size": 7.2}, "RPBE against r²SCAN+rVV10": {"on_each_member's_sign": {"agree": 1, "disagree": 0, "too_close_to_tell": 1}, "on_each_pair's_order": {"agree": 1, "disagree": 0}, "mean_difference": 0.14, "mean_absolute_difference_as_percent_of_the_mean_size": 32.2, "mean_absolute_difference_in_changes_between_members_as_percent_of_their_mean_size": 21.7}, "ωB97M-V on a cluster against r²SCAN+rVV10": {"on_each_member's_sign": {"agree": 1, "disagree": 0, "too_close_to_tell": 1}, "on_each_pair's_order": {"agree": 1, "disagree": 0}, "mean_difference": 0.085, "mean_absolute_difference_as_percent_of_the_mean_size": 19.5, "mean_absolute_difference_in_changes_between_members_as_percent_of_their_mean_size": 1.2}}}, {"quantity": "the largest rise on the whole way from the reactants to the products, any desorption included, in eV", "methods_and_checks": ["Plane-wave PAW DFT on slabs in VASP 6.6.1, with no zero-point terms. A learned potential proposed the structures, r²SCAN+rVV10 converged them, and any other method is a single point on those. This sort of step missed our check against measurements. Against 4 measured apparent activation energies, of silanes with silica's OH and of water with Al–CH₃, with zero-point terms added, r²SCAN+rVV10 was off by 0.27 eV on average (31% of their mean size), and too low in 2. On the same structures the error was 0.26 eV (30%) in HSE06-D3(BJ), 0.28 eV (33%) in rev-vdW-DF2, 0.48 eV (56%) in RPBE. Of 5 differences over 0.3 eV between those cases, r²SCAN+rVV10 had the right sign in 3, and was off by 0.45 eV (55%) on average. One reference was measured in supercritical CO₂, and one is our slope through two measured rates. No barrier of a metal precursor, or on a nitride, was checked. As a rough test of energies, one molecule's ligand exchanges in r²SCAN+rVV10 released this share of a whole cycle's measured heat, which includes the film's condensation: 72% for Al₂O₃. These checks, and any counts of repeated searches, are from calculations in our DFT code, another code. On our DFT code's structures for 81 cases, VASP's barriers and energies differed from that code's by a mean 0.016 eV in r²SCAN+rVV10 (1.4% of their mean size), by 0.009 eV or less in HSE06-D3(BJ) and RPBE (under 1%), and by 0.031 eV in rev-vdW-DF2 (3%). In the 38 quickest of 64 cases that were repeated whole, r²SCAN+rVV10's values differed by a median 0.013 eV (1%). But three of those searches ended with another path or site, and had values up to fourfold, or 1.5 eV, apart. RPBE has no dispersion term, so can put a state that dispersion binds, as it does a large adsorbed molecule, far too high. The methods' agreement is therefore also counted without it. A value “on a cluster” is a hybrid's on the slab, corrected to the named method on a cluster that is cut from it, and so isn't independent of that hybrid's."], "members": [{"member": "Si", "note": "Its own record lists a doubt.", "r²SCAN+rVV10": 0.85, "CCSD(T) on a cluster": 0.99, "HSE06-D3(BJ)": 1.01, "rev-vdW-DF2": 0.83, "RPBE": 1.08, "ωB97M-V on a cluster": 0.94}, {"member": "Sn", "r²SCAN+rVV10": 0.82, "CCSD(T) on a cluster": 0.65, "HSE06-D3(BJ)": 0.64, "rev-vdW-DF2": 0.73, "RPBE": 0.07, "ωB97M-V on a cluster": 0.64}], "agreement": {"margin": 0.03, "all methods but CCSD(T) on a cluster and RPBE and ωB97M-V on a cluster": {"on_each_member's_sign": {"agree": 2, "disagree": 0}, "on_each_pair's_order": {"agree": 0, "disagree": 0, "too_close_to_tell": 1}}, "all methods": {"on_each_member's_sign": {"agree": 2, "disagree": 0}, "on_each_pair's_order": {"agree": 0, "disagree": 0, "too_close_to_tell": 1}}, "HSE06-D3(BJ) against r²SCAN+rVV10": {"on_each_member's_sign": {"agree": 2, "disagree": 0}, "on_each_pair's_order": {"agree": 0, "disagree": 0, "too_close_to_tell": 1}, "mean_difference": -0.01, "mean_absolute_difference_as_percent_of_the_mean_size": 20.4, "mean_absolute_difference_in_changes_between_members_as_percent_of_their_mean_size": 1133.3}, "rev-vdW-DF2 against r²SCAN+rVV10": {"on_each_member's_sign": {"agree": 2, "disagree": 0}, "on_each_pair's_order": {"agree": 0, "disagree": 0, "too_close_to_tell": 1}, "mean_difference": -0.055, "mean_absolute_difference_as_percent_of_the_mean_size": 6.6, "mean_absolute_difference_in_changes_between_members_as_percent_of_their_mean_size": 233.3}, "CCSD(T) on a cluster against r²SCAN+rVV10": {"on_each_member's_sign": {"agree": 2, "disagree": 0}, "on_each_pair's_order": {"agree": 0, "disagree": 0, "too_close_to_tell": 1}, "mean_difference": -0.015, "mean_absolute_difference_as_percent_of_the_mean_size": 18.6, "mean_absolute_difference_in_changes_between_members_as_percent_of_their_mean_size": 1033.3}, "RPBE against r²SCAN+rVV10": {"on_each_member's_sign": {"agree": 2, "disagree": 0}, "on_each_pair's_order": {"agree": 0, "disagree": 0, "too_close_to_tell": 1}, "mean_difference": -0.26, "mean_absolute_difference_as_percent_of_the_mean_size": 58.7, "mean_absolute_difference_in_changes_between_members_as_percent_of_their_mean_size": 3266.7}, "ωB97M-V on a cluster against r²SCAN+rVV10": {"on_each_member's_sign": {"agree": 2, "disagree": 0}, "on_each_pair's_order": {"agree": 0, "disagree": 0, "too_close_to_tell": 1}, "mean_difference": -0.045, "mean_absolute_difference_as_percent_of_the_mean_size": 16.2, "mean_absolute_difference_in_changes_between_members_as_percent_of_their_mean_size": 900.0}}}, {"quantity": "the saddle's energy from the gas, in eV", "methods_and_checks": ["Plane-wave PAW DFT on slabs in VASP 6.6.1, with no zero-point terms. A learned potential proposed the structures, r²SCAN+rVV10 converged them, and any other method is a single point on those. This sort of step missed our check against measurements. Against 4 measured apparent activation energies, of silanes with silica's OH and of water with Al–CH₃, with zero-point terms added, r²SCAN+rVV10 was off by 0.27 eV on average (31% of their mean size), and too low in 2. On the same structures the error was 0.26 eV (30%) in HSE06-D3(BJ), 0.28 eV (33%) in rev-vdW-DF2, 0.48 eV (56%) in RPBE. Of 5 differences over 0.3 eV between those cases, r²SCAN+rVV10 had the right sign in 3, and was off by 0.45 eV (55%) on average. One reference was measured in supercritical CO₂, and one is our slope through two measured rates. No barrier of a metal precursor, or on a nitride, was checked. As a rough test of energies, one molecule's ligand exchanges in r²SCAN+rVV10 released this share of a whole cycle's measured heat, which includes the film's condensation: 72% for Al₂O₃. These checks, and any counts of repeated searches, are from calculations in our DFT code, another code. On our DFT code's structures for 81 cases, VASP's barriers and energies differed from that code's by a mean 0.016 eV in r²SCAN+rVV10 (1.4% of their mean size), by 0.009 eV or less in HSE06-D3(BJ) and RPBE (under 1%), and by 0.031 eV in rev-vdW-DF2 (3%). In the 38 quickest of 64 cases that were repeated whole, r²SCAN+rVV10's values differed by a median 0.013 eV (1%). But three of those searches ended with another path or site, and had values up to fourfold, or 1.5 eV, apart. RPBE has no dispersion term, so can put a state that dispersion binds, as it does a large adsorbed molecule, far too high. The methods' agreement is therefore also counted without it. A value “on a cluster” is a hybrid's on the slab, corrected to the named method on a cluster that is cut from it, and so isn't independent of that hybrid's."], "members": [{"member": "Si", "note": "Its own record lists a doubt.", "r²SCAN+rVV10": 0.08, "CCSD(T) on a cluster": 0.27, "HSE06-D3(BJ)": 0.26, "rev-vdW-DF2": 0.13, "RPBE": 0.75, "ωB97M-V on a cluster": 0.22}, {"member": "Sn", "r²SCAN+rVV10": -0.68, "CCSD(T) on a cluster": -0.41, "HSE06-D3(BJ)": -0.48, "rev-vdW-DF2": -0.53, "RPBE": 0.07, "ωB97M-V on a cluster": -0.47}], "agreement": {"margin": 0.03, "all methods but CCSD(T) on a cluster and RPBE and ωB97M-V on a cluster": {"on_each_member's_sign": {"agree": 2, "disagree": 0}, "on_each_pair's_order": {"agree": 1, "disagree": 0}}, "all methods": {"on_each_member's_sign": {"agree": 1, "disagree": 1}, "on_each_pair's_order": {"agree": 1, "disagree": 0}}, "HSE06-D3(BJ) against r²SCAN+rVV10": {"on_each_member's_sign": {"agree": 2, "disagree": 0}, "on_each_pair's_order": {"agree": 1, "disagree": 0}, "mean_difference": 0.19, "mean_absolute_difference_as_percent_of_the_mean_size": 50.0, "mean_absolute_difference_in_changes_between_members_as_percent_of_their_mean_size": 2.6}, "rev-vdW-DF2 against r²SCAN+rVV10": {"on_each_member's_sign": {"agree": 2, "disagree": 0}, "on_each_pair's_order": {"agree": 1, "disagree": 0}, "mean_difference": 0.1, "mean_absolute_difference_as_percent_of_the_mean_size": 26.3, "mean_absolute_difference_in_changes_between_members_as_percent_of_their_mean_size": 13.2}, "CCSD(T) on a cluster against r²SCAN+rVV10": {"on_each_member's_sign": {"agree": 2, "disagree": 0}, "on_each_pair's_order": {"agree": 1, "disagree": 0}, "mean_difference": 0.23, "mean_absolute_difference_as_percent_of_the_mean_size": 60.5, "mean_absolute_difference_in_changes_between_members_as_percent_of_their_mean_size": 10.5}, "RPBE against r²SCAN+rVV10": {"on_each_member's_sign": {"agree": 1, "disagree": 1}, "on_each_pair's_order": {"agree": 1, "disagree": 0}, "mean_difference": 0.71, "mean_absolute_difference_as_percent_of_the_mean_size": 186.8, "mean_absolute_difference_in_changes_between_members_as_percent_of_their_mean_size": 10.5}, "ωB97M-V on a cluster against r²SCAN+rVV10": {"on_each_member's_sign": {"agree": 2, "disagree": 0}, "on_each_pair's_order": {"agree": 1, "disagree": 0}, "mean_difference": 0.175, "mean_absolute_difference_as_percent_of_the_mean_size": 46.1, "mean_absolute_difference_in_changes_between_members_as_percent_of_their_mean_size": 9.2}}}, {"quantity": "the adsorption energy, in eV", "methods_and_checks": ["Plane-wave PAW DFT on slabs in VASP 6.6.1, with no zero-point terms. A learned potential proposed the structures, r²SCAN+rVV10 converged them, and any other method is a single point on those. This sort of step missed our check against measurements. Against 4 measured apparent activation energies, of silanes with silica's OH and of water with Al–CH₃, with zero-point terms added, r²SCAN+rVV10 was off by 0.27 eV on average (31% of their mean size), and too low in 2. On the same structures the error was 0.26 eV (30%) in HSE06-D3(BJ), 0.28 eV (33%) in rev-vdW-DF2, 0.48 eV (56%) in RPBE. Of 5 differences over 0.3 eV between those cases, r²SCAN+rVV10 had the right sign in 3, and was off by 0.45 eV (55%) on average. One reference was measured in supercritical CO₂, and one is our slope through two measured rates. No barrier of a metal precursor, or on a nitride, was checked. As a rough test of energies, one molecule's ligand exchanges in r²SCAN+rVV10 released this share of a whole cycle's measured heat, which includes the film's condensation: 72% for Al₂O₃. These checks, and any counts of repeated searches, are from calculations in our DFT code, another code. On our DFT code's structures for 81 cases, VASP's barriers and energies differed from that code's by a mean 0.016 eV in r²SCAN+rVV10 (1.4% of their mean size), by 0.009 eV or less in HSE06-D3(BJ) and RPBE (under 1%), and by 0.031 eV in rev-vdW-DF2 (3%). In the 38 quickest of 64 cases that were repeated whole, r²SCAN+rVV10's values differed by a median 0.013 eV (1%). But three of those searches ended with another path or site, and had values up to fourfold, or 1.5 eV, apart. RPBE has no dispersion term, so can put a state that dispersion binds, as it does a large adsorbed molecule, far too high. The methods' agreement is therefore also counted without it. A value “on a cluster” is a hybrid's on the slab, corrected to the named method on a cluster that is cut from it, and so isn't independent of that hybrid's."], "members": [{"member": "Si", "note": "Its own record lists a doubt.", "r²SCAN+rVV10": -0.77, "CCSD(T) on a cluster": -0.72, "HSE06-D3(BJ)": -0.74, "rev-vdW-DF2": -0.7, "RPBE": -0.33, "ωB97M-V on a cluster": -0.72}, {"member": "Sn", "r²SCAN+rVV10": -0.7, "CCSD(T) on a cluster": -0.51, "HSE06-D3(BJ)": -0.53, "rev-vdW-DF2": -0.55, "RPBE": 0.0, "ωB97M-V on a cluster": -0.56}], "agreement": {"margin": 0.03, "all methods but CCSD(T) on a cluster and RPBE and ωB97M-V on a cluster": {"on_each_member's_sign": {"agree": 2, "disagree": 0}, "on_each_pair's_order": {"agree": 1, "disagree": 0}}, "all methods": {"on_each_member's_sign": {"agree": 1, "disagree": 0, "too_close_to_tell": 1}, "on_each_pair's_order": {"agree": 1, "disagree": 0}}, "HSE06-D3(BJ) against r²SCAN+rVV10": {"on_each_member's_sign": {"agree": 2, "disagree": 0}, "on_each_pair's_order": {"agree": 1, "disagree": 0}, "mean_difference": 0.1, "mean_absolute_difference_as_percent_of_the_mean_size": 13.6, "mean_absolute_difference_in_changes_between_members_as_percent_of_their_mean_size": 200.0}, "rev-vdW-DF2 against r²SCAN+rVV10": {"on_each_member's_sign": {"agree": 2, "disagree": 0}, "on_each_pair's_order": {"agree": 1, "disagree": 0}, "mean_difference": 0.11, "mean_absolute_difference_as_percent_of_the_mean_size": 15.0, "mean_absolute_difference_in_changes_between_members_as_percent_of_their_mean_size": 114.3}, "CCSD(T) on a cluster against r²SCAN+rVV10": {"on_each_member's_sign": {"agree": 2, "disagree": 0}, "on_each_pair's_order": {"agree": 1, "disagree": 0}, "mean_difference": 0.12, "mean_absolute_difference_as_percent_of_the_mean_size": 16.3, "mean_absolute_difference_in_changes_between_members_as_percent_of_their_mean_size": 200.0}, "RPBE against r²SCAN+rVV10": {"on_each_member's_sign": {"agree": 1, "disagree": 0, "too_close_to_tell": 1}, "on_each_pair's_order": {"agree": 1, "disagree": 0}, "mean_difference": 0.57, "mean_absolute_difference_as_percent_of_the_mean_size": 77.6, "mean_absolute_difference_in_changes_between_members_as_percent_of_their_mean_size": 371.4}, "ωB97M-V on a cluster against r²SCAN+rVV10": {"on_each_member's_sign": {"agree": 2, "disagree": 0}, "on_each_pair's_order": {"agree": 1, "disagree": 0}, "mean_difference": 0.095, "mean_absolute_difference_as_percent_of_the_mean_size": 12.9, "mean_absolute_difference_in_changes_between_members_as_percent_of_their_mean_size": 128.6}}}, {"quantity": "the reaction energy, in eV", "methods_and_checks": ["Plane-wave PAW DFT on slabs in VASP 6.6.1, with no zero-point terms. A learned potential proposed the structures, r²SCAN+rVV10 converged them, and any other method is a single point on those. This sort of step missed our check against measurements. Against 4 measured apparent activation energies, of silanes with silica's OH and of water with Al–CH₃, with zero-point terms added, r²SCAN+rVV10 was off by 0.27 eV on average (31% of their mean size), and too low in 2. On the same structures the error was 0.26 eV (30%) in HSE06-D3(BJ), 0.28 eV (33%) in rev-vdW-DF2, 0.48 eV (56%) in RPBE. Of 5 differences over 0.3 eV between those cases, r²SCAN+rVV10 had the right sign in 3, and was off by 0.45 eV (55%) on average. One reference was measured in supercritical CO₂, and one is our slope through two measured rates. No barrier of a metal precursor, or on a nitride, was checked. As a rough test of energies, one molecule's ligand exchanges in r²SCAN+rVV10 released this share of a whole cycle's measured heat, which includes the film's condensation: 72% for Al₂O₃. These checks, and any counts of repeated searches, are from calculations in our DFT code, another code. On our DFT code's structures for 81 cases, VASP's barriers and energies differed from that code's by a mean 0.016 eV in r²SCAN+rVV10 (1.4% of their mean size), by 0.009 eV or less in HSE06-D3(BJ) and RPBE (under 1%), and by 0.031 eV in rev-vdW-DF2 (3%). In the 38 quickest of 64 cases that were repeated whole, r²SCAN+rVV10's values differed by a median 0.013 eV (1%). But three of those searches ended with another path or site, and had values up to fourfold, or 1.5 eV, apart. RPBE has no dispersion term, so can put a state that dispersion binds, as it does a large adsorbed molecule, far too high. The methods' agreement is therefore also counted without it. A value “on a cluster” is a hybrid's on the slab, corrected to the named method on a cluster that is cut from it, and so isn't independent of that hybrid's."], "members": [{"member": "Si", "note": "Its own record lists a doubt.", "r²SCAN+rVV10": -0.63, "HSE06-D3(BJ)": -0.57, "rev-vdW-DF2": -0.53, "RPBE": -0.79}, {"member": "Sn", "r²SCAN+rVV10": -0.38, "HSE06-D3(BJ)": -0.31, "rev-vdW-DF2": -0.3, "RPBE": -0.63}], "agreement": {"margin": 0.03, "all methods but RPBE": {"on_each_member's_sign": {"agree": 2, "disagree": 0}, "on_each_pair's_order": {"agree": 1, "disagree": 0}}, "all methods": {"on_each_member's_sign": {"agree": 2, "disagree": 0}, "on_each_pair's_order": {"agree": 1, "disagree": 0}}, "HSE06-D3(BJ) against r²SCAN+rVV10": {"on_each_member's_sign": {"agree": 2, "disagree": 0}, "on_each_pair's_order": {"agree": 1, "disagree": 0}, "mean_difference": 0.065, "mean_absolute_difference_as_percent_of_the_mean_size": 12.9, "mean_absolute_difference_in_changes_between_members_as_percent_of_their_mean_size": 4.0}, "rev-vdW-DF2 against r²SCAN+rVV10": {"on_each_member's_sign": {"agree": 2, "disagree": 0}, "on_each_pair's_order": {"agree": 1, "disagree": 0}, "mean_difference": 0.09, "mean_absolute_difference_as_percent_of_the_mean_size": 17.8, "mean_absolute_difference_in_changes_between_members_as_percent_of_their_mean_size": 8.0}, "RPBE against r²SCAN+rVV10": {"on_each_member's_sign": {"agree": 2, "disagree": 0}, "on_each_pair's_order": {"agree": 1, "disagree": 0}, "mean_difference": -0.205, "mean_absolute_difference_as_percent_of_the_mean_size": 40.6, "mean_absolute_difference_in_changes_between_members_as_percent_of_their_mean_size": 36.0}}}]}